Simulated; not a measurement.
{"formula": "Y2RuO6", "space_group": "P2_1/c", "property": "altermagnetism and spin splitting", "method": {"name": "r²SCAN", "program": "dft", "known_error": "Its classing of a given order agreed with a second analysis for all 137 antiferromagnets in our tests, so it is as sure as the calculated order and structure."}, "notes": ["The remaining notes are on the crystal's structure and ground state.", "r²SCAN can choose the wrong magnetic order, or give one to a crystal that really has none."], "caution": "The crystal's structure or ground state is in some doubt; see the notes after the results.", "values": {"is_altermagnet": false, "largest_spin_moment_within_a_sphere_μB": 1.01, "best_other_order_less_best_altermagnet_meV_per_magnetic_atom": -7.4}, "structure": {"cell": {"a": 5.336, "b": 5.832, "c": 8.641, "beta": 121.14}, "sites": [["Y", "4e", 0.3015, 0.0948, 0.7595], ["Ru", "2a", 0, 0, 0], ["O", "4e", 0.083, 0.0592, 0.2358], ["O", "4e", 0.2207, 0.7245, 0.0792], ["O", "4e", 0.3561, 0.1647, 0.056]], "relaxed_in": "r²SCAN", "starting_structure": "a calculated one from the Alexandria database"}, "ground_state": {"method": "r²SCAN", "program": "dft", "energy_above_hull_meV_per_atom": 85, "magnetic_order": "antiferromagnetic"}, "notes_on_the_results": {"notes": ["In the calculated order, spins are parallel out to 5.21 Å, and opposed in all of the Ru–Ru pairs at 5.34 Å and in all at 5.64 Å. The real crystal's pattern can be another.", "It isn't an altermagnet, since a translation takes one spin's atoms to the other's, which makes the two spins' bands the same at every k-point. Of the orders that were searched, the best altermagnet lies 7.4 meV per Ru higher. That compares the best order of each sort on the structure and k-points of the search's rougher runs, and so leaves out what each gains by relaxing.", "The remaining notes are on the crystal's structure and ground state.", "Without a U, the gap in r²SCAN of a compound with moments on an open d shell can be several times too narrow.", "The ground state leaves out spin–orbit coupling, which is strong on Ru, and can change or remove the moments, and with them the order and any gap."]}}